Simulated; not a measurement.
{"formula": "Sc4TiN5", "space_group": "I4/mmm", "property": "electric field gradients and quadrupole couplings", "method": {"name": "r²SCAN", "program": "dft", "known_error": "In our tests on 74 crystals, 83 quadrupole couplings of various elements lay typically 10% from the measured ones, and within 25% four times in five, though small ones can be far off."}, "notes": ["The gradients are for atoms at rest. Vzz is the tensor's principal value of largest size. A coupling is the size of eQVzz/h, for the isotope's tabulated quadrupole moment Q (Stone, IAEA, INDC(NDS)-0833, 2021). A site's number counts its element's sites in the structure's order."], "caution": "Some of these results are doubtful; see the notes after them.", "structure": {"cell": {"a": 3.143, "c": 22.159}, "sites": [["Sc", "4e", 0, 0, 0.1994], ["Sc", "4e", 0, 0, 0.4021], ["Ti", "2a", 0, 0, 0], ["N", "2b", 0, 0, 0.5], ["N", "4e", 0, 0, 0.0952], ["N", "4e", 0, 0, 0.3009]], "relaxed_in": "r²SCAN", "starting_structure": "a calculated one from the Alexandria database"}, "values": {"sites": {"Sc1": {"Vzz_1e21_V_per_m2": 2.17, "asymmetry": 0.0, "Vzz_axis": "along c (towards a neighbouring N)", "isotope": "45Sc", "quadrupole_coupling_size_MHz": 11.5, "highest_NQR_line_MHz": 2.47}, "Sc2": {"Vzz_1e21_V_per_m2": -0.6, "asymmetry": 0.0, "Vzz_axis": "along c (towards a neighbouring N)", "isotope": "45Sc", "quadrupole_coupling_size_MHz": 3.19, "highest_NQR_line_MHz": 0.684}, "Ti": {"Vzz_1e21_V_per_m2": -5.07, "asymmetry": 0.0, "isotope": "49Ti", "quadrupole_coupling_size_MHz": 30.3, "highest_NQR_line_MHz": 6.49}, "N1": {"Vzz_1e21_V_per_m2": -2.39, "asymmetry": 0.0, "isotope": "14N", "quadrupole_coupling_size_MHz": 1.18, "highest_NQR_line_MHz": 0.885}, "N2": {"Vzz_1e21_V_per_m2": 0.54, "asymmetry": 0.0, "isotope": "14N", "quadrupole_coupling_size_MHz": 0.266, "highest_NQR_line_MHz": 0.2}, "N3": {"Vzz_1e21_V_per_m2": 0.49, "asymmetry": 0.0, "isotope": "14N", "quadrupole_coupling_size_MHz": 0.245, "highest_NQR_line_MHz": 0.183}}}, "ground_state": {"method": "r²SCAN", "program": "dft", "energy_above_hull_meV_per_atom": 15, "magnetic_order": "none"}, "notes_on_the_results": {"notes": ["At Ti, N1, N2 and N3, a coarser mesh of k-points may change the gradient by up to a quarter, or by 0.04 × 10²¹ V/m² where it is small."]}, "run_times": {"this_property": ["r²SCAN single point with electric field gradients (10 atoms, 3,888 k-points): 11 s on 16 vCPUs (AMD EPYC).", "r²SCAN single point with electric field gradients (10 atoms, 1,600 k-points): 19 s on 4 vCPUs (AMD EPYC).", "Together these used 4.2 vCPU-minutes."]}}